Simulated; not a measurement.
{"formula": "AgCu3S3", "space_group": "R-3", "property": "orbital make-up of the electronic states", "method": {"name": "r²SCAN, with Löwdin's projections of the states", "program": "our DFT code", "known_error": "In our tests on 61 crystals, our DFT code and VASP agreed within 0.05 eV on a centre and 1 point on a share nine times in ten, but another choice of orbitals often changes a share by 10 to 60% of itself, and typically moves a centre by 0.1 eV, or by 0.3 for an early metal's d and 0.7 for a metal's p."}, "notes": ["Our DFT code projects the states on free atoms' orbitals, made orthogonal by Löwdin's method, and our own script averages over energy, so counts and shares are approximate.", "A shell's centre is the mean energy of the middle 80% of its filled states, over all its element's atoms, and its marks are the means around their 10% and 90% points. Its count includes its share of the bonds, so a formally empty shell has one too.", "Energies are from the Fermi level, and states are counted down to −12 eV, or −17 for S 3p. A shell may have gaps between its marks, so its centre is a mean and needn't be a level. Weight in a distant band can pull a mark far out, and the centre too.", "Densities of states are of both spins, and are converged to about 5%, except beside narrow peaks and in dips. Those at the Fermi level are averaged over about 0.1 eV, so beside a steep edge they take in its tail.", "The rest of the states lies in shells that aren't named, such as most elements' outer s, or in no orbital, as between the atoms. Most metals' empty p shells aren't projected on, so their neighbours' counts and shares take in part of that weight."], "structure": {"cell": {"a": 6.521, "c": 19.463}, "sites": [["Ag", "6c", 0, 0, 0.1656], ["Cu", "18f", 0.0011, 0.3351, 0.7084], ["S", "18f", 0.0015, 0.3324, 0.2536]], "relaxed_in": "r²SCAN", "starting_structure": "a calculated one from the Alexandria database"}, "values": {"filled_shells": {"Ag 4d": {"electrons_per_atom": 9.8, "centre_eV": -3.64, "lower_mark_eV": -5.1, "upper_mark_eV": -2.2}, "Cu 3d": {"electrons_per_atom": 9.6, "centre_eV": -2.55, "lower_mark_eV": -4.4, "upper_mark_eV": -1.0}, "S 3p": {"electrons_per_atom": 4.9, "centre_eV": -3.81, "lower_mark_eV": -6.0, "upper_mark_eV": -0.5}}, "states_at_the_fermi_level_per_eV_per_atom": 0.77, "mean_states_per_eV_per_atom_in_ranges_from_the_fermi_level": {"−1.5 to 0 eV": 0.84, "−0.3 to 0 eV": 0.94, "0 to 0.3 eV": 0.64, "0 to 1.5 eV": 0.19}, "shares_at_the_fermi_level_percent": {"S 3p": 53, "Cu 3d": 38, "Ag 4d": 5, "the rest": 4}, "states_at_the_fermi_level_per_eV_per_atom_of_its_element": {"Ag 4d": 0.26, "Cu 3d": 0.68, "S 3p": 0.95}}, "ground_state": {"method": "r²SCAN", "program": "our DFT code", "energy_above_hull_meV_per_atom": 66, "magnetic_order": "none"}, "notes_on_the_results": {"notes": ["Within 1.5 eV of the Fermi level the density of states, per eV and atom and averaged over about 0.1 eV, is highest (1.17) at the lower end of that range. Within 1.5 eV of the Fermi level it is lowest (0.000) at +1.40 eV."]}, "run_times": {"this_property": ["Our DFT code, r²SCAN single point with density of states (14 atoms, 7×7×7 k-mesh, 12×12×12 k-mesh for the density of states): 68 s on 16 vCPUs (Intel Xeon)."]}}